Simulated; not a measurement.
{"conductor": "Al (fcc)", "boundary": "Σ37 (610)[001] symmetric tilt boundary", "disorientation_deg": 18.9, "series": ["The resistance of grain boundaries in Al (fcc): symmetric tilt about [001]", "The resistance of the Σ37 (610)[001] symmetric tilt boundary in cubic conductors"], "method": "Landauer transmission at zero bias between two semi-infinite perfect crystals, from plane-wave PAW DFT in our DFT code, in r²SCAN, PBEsol and LAK (the meta-GGA of Lebeda, Aschebrock and Kümmel), all on one structure. The junction's potential comes from a slab of 152 atoms, with about 15 Å or more of each crystal, k-points that span 38 Å or more, a Gaussian smearing of 0.1 eV and no search for lower electronic states. Each crystal's potential comes from a bulk run of its own. The plane waves fade out smoothly around 300 eV in r²SCAN, 300 eV in PBEsol and 570 eV in LAK. The conductance per area, G, is averaged over the electrons' energies at 300 K, with the atoms at rest, and is summed over 618 inequivalent k-points in r²SCAN, which the program refined. With G₁ and G₂ the perfect crystals' ballistic conductances, the specific resistance is 1/G − (1/G₁ + 1/G₂)/2, a formula that takes the arriving electrons' directions to be randomised. 1 fΩ m² is 10⁻¹⁵ Ω m². In r²SCAN, PBEsol and LAK we left out the program's second self-consistent run, at 300 K and on refined k-points.", "structure_found_by": "The clean boundary is flat, ordered and at 0 K. 1,485 trials on interatomic potentials, ranked by the learned potential PET-MAD, proposed its forms. r²SCAN relaxed the best in a periodic bicrystal, whose boundaries are about 14 Å apart, and this is the lowest that ended soundly, or the simplest that ties with it. It was then set between two perfect crystals at r²SCAN's lattice, which were held at the offset of that bicrystal's grains, and r²SCAN relaxed the 20 Å between them again, in a slab with about 7 Å or more of each.", "tests": "On 15 ordered grain boundaries in 11 conductors, 25 Å of each crystal in the slab changed the resistance by at most 0.5%. Relaxing a region about 10 Å thicker around each of those boundaries changed its resistance by at most 2%. As a second code, SIESTA with TBtrans repeated 200 of our smaller ordered boundaries in PBEsol, on the same structures and by the same formula. Of those, 95 had a guest, and 183 were drawn at random. It gave no result on 2 more. Our DFT code's whole resistance differed from SIESTA's by a median 1.3%, and by at most 20%.", "lab_check": "This method missed its lab check. As a share of what measured polycrystals show for each boundary crossed, which is itself uncertain by up to twofold, the median resistance of clean coincidence boundaries was about 90% in Al, 20% in Cu and 20% in Ni. Against less certain measurements it was about 50% in Au and 80% in Mo. Aluminium's coherent twin resisted 9 times as much as in its one measurement, in each of two programs. Earlier studies by this method missed too, as real boundaries in bulk metals resisted more than the calculated ones.", "results": {"r²SCAN": {"specific_resistance_fOhm_m2": 0.275, "conductance_per_fOhm_m2": 1.04, "perfect_crystal's_ballistic_conductance_per_fOhm_m2": 1.46, "percent_of_channels_reflected": 28.6, "program's_estimate_of_the_k_sum's_error_in_the_conductance_percent": 0.6}, "PBEsol": {"specific_resistance_fOhm_m2": 0.253, "conductance_per_fOhm_m2": 1.105, "perfect_crystal's_ballistic_conductance_per_fOhm_m2": 1.53, "percent_of_channels_reflected": 28.0, "program's_estimate_of_the_k_sum's_error_in_the_conductance_percent": 0.7}, "LAK": {"specific_resistance_fOhm_m2": 0.277, "conductance_per_fOhm_m2": 1.024, "perfect_crystal's_ballistic_conductance_per_fOhm_m2": 1.43, "percent_of_channels_reflected": 28.4, "program's_estimate_of_the_k_sum's_error_in_the_conductance_percent": 0.6}}, "range_across_methods_as_percent_of_their_mean": 9.1, "resistivity_that_one_such_boundary_across_a_line_every_10_nm_would_add_uOhm_cm": {"r²SCAN": 2.75, "PBEsol": 2.53, "LAK": 2.77}, "copper_calculated_likewise": {"boundary": "Σ37 (610)[001] symmetric tilt boundary", "specific_resistance_fOhm_m2": {"r²SCAN": 0.0933, "PBEsol": 0.0928, "LAK": 0.0967}, "this_boundary's_over_that": {"r²SCAN": 2.9, "PBEsol": 2.7, "LAK": 2.9}}, "the_boundary": {"about": "In r²SCAN, for the clean boundary in the periodic bicrystal. A bond joins atoms within 3.41 Å. An atom is disturbed if its neighbours lie, as a root mean square, over a tenth of the shortest bond from their places in either grain.", "lattice_constants_A": [3.995, 3.995, 3.995], "energy_J_m2": 0.658, "excess_volume_A3_per_A2": 0.36, "repeat's_area_A2": 48.5, "the_boundary's_plane_is": "no mirror or glide plane", "disturbed_atoms_per_nm2": 24.7, "net_bonds_missing_per_nm2": 14.4, "shortest_distances_A": {"bicrystal": {"Al–Al": 2.62}, "bulk": {"Al–Al": 2.82}}}, "its_electrons": {"method": "r²SCAN", "percent_reflected_at_0.15_eV_below_the_Fermi_level_at_it_and_0.15_eV_above": [27, 29, 29]}, "structure": {"repeat_in_the_plane_A": [[3.9947, 0.0, 0.0], [1.9973, 12.1493, 0.0]], "lower_crystal": {"fills_the_heights_below_A": 4.148, "vectors_A": [[-3.9947, 0.0, 0.0], [-1.9973, -12.1493, 0.0], [-1.9973, -1.9702, 0.3284]], "atoms_A": [["Al", 0.999, 6.059, 7.267]]}, "atoms_between_A": [["Al", 4.993, 11.636, 4.32], ["Al", 2.996, 9.659, 4.64], ["Al", 4.993, 7.682, 4.97], ["Al", 2.996, 5.711, 5.299], ["Al", 0.999, 3.746, 5.63], ["Al", 2.996, 1.793, 5.947], ["Al", 2.996, 11.978, 6.27], ["Al", 4.993, 9.994, 6.59], ["Al", 2.996, 8.011, 6.917], ["Al", 0.999, 6.026, 7.273], ["Al", 2.996, 4.069, 7.613], ["Al", 0.999, 2.129, 7.941], ["Al", 2.996, 0.176, 8.243], ["Al", 2.996, 10.336, 8.539], ["Al", 4.993, 8.335, 8.862], ["Al", 2.996, 6.331, 9.231], ["Al", 0.999, 4.369, 9.652], ["Al", 2.996, 2.454, 9.975], ["Al", 0.999, 0.543, 10.235], ["Al", 4.993, 10.685, 10.471], ["Al", 2.996, 8.661, 10.762], ["Al", 4.993, 6.621, 11.191], ["Al", 2.996, 4.647, 11.705], ["Al", 0.999, 2.834, 12.166], ["Al", 2.996, 0.88, 12.28], ["Al", 2.996, 11.054, 12.376], ["Al", 4.993, 8.944, 12.616], ["Al", 2.996, 6.903, 13.072], ["Al", 2.996, 3.127, 14.318], ["Al", 2.996, 9.274, 14.342], ["Al", 0.999, 1.061, 14.342], ["Al", 4.993, 11.203, 14.343], ["Al", 0.999, 5.155, 14.749], ["Al", 2.996, 7.001, 15.69], ["Al", 4.993, 9.001, 16.093], ["Al", 2.996, 11.075, 16.312], ["Al", 2.996, 0.905, 16.395], ["Al", 0.999, 2.833, 16.536], ["Al", 2.996, 4.667, 16.959], ["Al", 4.993, 6.642, 17.512], ["Al", 2.996, 8.699, 17.955], ["Al", 4.993, 10.721, 18.231], ["Al", 0.999, 0.57, 18.454], ["Al", 2.996, 2.484, 18.698], ["Al", 0.999, 4.39, 19.049], ["Al", 2.996, 6.358, 19.455], ["Al", 4.993, 8.366, 19.837], ["Al", 2.996, 10.377, 20.164], ["Al", 2.996, 0.21, 20.451], ["Al", 0.999, 2.157, 20.749], ["Al", 2.996, 4.095, 21.069], ["Al", 0.999, 6.057, 21.415], ["Al", 2.996, 8.039, 21.771], ["Al", 4.993, 10.03, 22.105], ["Al", 2.996, 12.009, 22.422], ["Al", 2.996, 1.824, 22.736], ["Al", 0.999, 3.776, 23.056], ["Al", 2.996, 5.739, 23.385], ["Al", 4.993, 7.713, 23.715], ["Al", 2.996, 9.694, 24.047]], "upper_crystal": {"fills_the_heights_above_A": 24.214, "vectors_A": [[3.9947, 0.0, 0.0], [1.9973, 12.1493, 0.0], [1.9973, 1.9702, 0.3284]], "atoms_A": [["Al", 4.993, 6.091, 21.423]]}}, "run_times": ["r²SCAN relaxation between two leads, in our DFT code (102 atoms): 45 s on 32 vCPUs (AMD EPYC 9755).", "r²SCAN transmission in our DFT code (152 atoms): 83 s on one H100.", "PBEsol transmission in our DFT code (152 atoms): 70 s on one H100.", "LAK transmission in our DFT code (152 atoms): 123 s on one H100."]}